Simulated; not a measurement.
{"formula": "Hf4C2AsSe", "space_group": "P-6m2", "property": "relaxed structure and formation energy", "method": {"name": "r²SCAN", "program": "dft", "known_error": "On compounds other than oxides and halides in our tests, it missed measured formation enthalpies by 0.06 eV per atom and volumes by 1.6% on average. Its competing phases and elements may have used any of our builds. Put on one zero, their energies agreed within 0.13 meV per atom in nine of ten, but about one magnetic run in fifty ended in another state."}, "notes": ["A learned potential took the relaxation's first steps, and DFT finished it. No distortion of lower symmetry was looked for, except any that an order of spins or orbitals brings, so the crystal may be unstable against one.", "The values with spin–orbit coupling rest on a further run, with no atom moved. All the others leave it out.", "The hull is built from a list of measured and predicted phases of these elements, in the same method. Most of those were relaxed by a learned potential and then loosely by DFT, which in a few left the potential's cell as it was.", "In our tests the cohesive energies of 22 transition metals missed by 0.4 eV per atom on average, and a compound carries its elements' errors in proportion.", "The states at the Fermi level are averaged over about 0.1 eV.", "A label such as Hf1 counts that element's sites, in the structure's order.", "Our list of phases has no other structure of this formula, so none was compared."], "structure": {"cell": {"a": 3.433, "c": 12.404}, "sites": [["Hf", "2g", 0, 0, 0.3444], ["Hf", "2h", "1/3", "2/3", 0.1501], ["C", "2i", "2/3", "1/3", 0.2495], ["As", "1a", 0, 0, 0], ["Se", "1d", "1/3", "2/3", 0.5]], "relaxed_in": "r²SCAN", "before_relaxation": {"source": "a calculated one from the Open Quantum Materials Database", "space_group": "P-6m2", "cell": {"a": 3.427, "c": 12.523}, "sites": [["Hf", "2g", 0, 0, 0.3452], ["Hf", "2h", "1/3", "2/3", 0.1523], ["C", "2i", "2/3", "1/3", 0.2504], ["As", "1a", 0, 0, 0], ["Se", "1d", "1/3", "2/3", 0.5]]}}, "values": {"formation_energy_eV_per_atom": -1.205, "energy_above_hull_meV_per_atom": 10, "cohesive_energy_eV_per_atom": 6.96, "band_gap_eV": 0.0, "states_at_fermi_level_per_eV_per_atom": 0.3, "unenhanced_sommerfeld_coefficient_mJ_per_K2_per_mol_of_atoms": 0.71, "density_g_per_cm3": 11.7, "volume_Å3_per_atom": 15.83, "magnetic_order": "none", "formation_energy_with_spin_orbit_eV_per_atom": -1.204, "band_gap_with_spin_orbit_eV": 0.0, "states_at_fermi_level_with_spin_orbit_per_eV_per_atom": 0.31, "dimensions_of_bonding": 3, "is_polar": false, "nearest_neighbours_Å": {"Hf–C": 2.31, "Hf–As": 2.72, "Hf–Se": 2.77}, "neighbours": {"Hf1": "3 C at 2.31 Å, 3 Se at 2.77 Å and 9 Hf (3 at 3.12 and 6 at 3.43 Å) [HfC₃Se₃ octahedron, angles 77 to 96°]", "Hf2": "3 C at 2.33 Å, 3 As at 2.72 Å and 10 Hf (3 at 3.12, 6 at 3.43 and 1 at 3.72 Å) [HfC₃As₃ octahedron, angles 78 to 95°]", "C": "6 Hf (3 at 2.31 and 3 at 2.33 Å)", "As": "6 Hf at 2.72 Å", "Se": "6 Hf at 2.77 Å"}, "lowest_mixture_of_other_formulas": [{"formula": "Hf2CSe", "space_group": "P6_3/mmc", "share_of_atoms": 0.5, "formation_energy_eV_per_atom": -1.307, "structure_is_by_analogy": true}, {"formula": "Hf3C2As", "space_group": "P6_3/mmc", "share_of_atoms": 0.375, "formation_energy_eV_per_atom": -1.114, "structure_is_from": "OQMD"}, {"formula": "HfAs", "space_group": "P6_3/mmc", "share_of_atoms": 0.125, "formation_energy_eV_per_atom": -1.151, "structure_is_from": "the Materials Project"}], "energy_above_that_mixture_meV_per_atom": 10}, "notes_on_the_results": {"notes": ["Through its 3 C and 3 Se, Hf1 shares a face with 1 Hf, edges with 9 Hf, and corners with 9 Hf (Hf–C/Se–Hf 138 to 179°). Through its 3 C and 3 As, Hf2 shares a face with 1 Hf, edges with 9 Hf, and corners with 9 Hf (Hf–C/As–Hf 137 to 179°).", "The formation energy is relative to hcp Hf, graphite, black As (not its usual form) and trigonal Se.", "No lower state came from starting with parallel spins."]}, "run_times": {"relaxation_and_ground_state": ["The learned potential PET-MAD, first guess at the structure, which DFT may not use (8 atoms): 18 s on 4 vCPUs (AMD EPYC).", "r²SCAN single point, 5 runs (8 atoms): from 8 s (300 k-points, light settings) to 16 s (784 k-points) on 4 vCPUs (AMD EPYC), summing to 67 s.", "r²SCAN relaxation (8 atoms, 363 k-points, 5 steps): 22 s on 4 vCPUs (AMD EPYC).", "r²SCAN relaxation (8 atoms, 784 k-points, 4 steps): 14 s on 16 vCPUs (AMD EPYC).", "r²SCAN single point with band energies (8 atoms, 576 k-points, bands at 180 k-points): 37 s on 4 vCPUs (AMD EPYC).", "r²SCAN single point with density of states (8 atoms, 243 k-points, 1,944-point k-mesh for the density of states): 28 s on 4 vCPUs (AMD EPYC).", "r²SCAN+SOC single point with density of states (8 atoms, 243 k-points, 1,944-point k-mesh for the density of states): 29 s on 16 vCPUs (AMD EPYC).", "Together these used 23 vCPU-minutes."]}}